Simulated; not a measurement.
{"formula": "CsLi3Cl4", "space_group": "Cmcm", "property": "orbital make-up of the electronic states", "method": {"name": "r²SCAN, with Löwdin's projections of the states", "program": "our DFT code", "known_error": "In our tests on 61 crystals, our DFT code and VASP agreed within 0.05 eV on a centre and 1 point on a share nine times in ten, but another choice of orbitals often changes a share by 10 to 60% of itself, and typically moves a centre by 0.1 eV, or by 0.3 for an early metal's d and 0.7 for a metal's p."}, "notes": ["Our DFT code projects the states on free atoms' orbitals, made orthogonal by Löwdin's method, and our own script averages over energy, so counts and shares are approximate.", "A shell's centre is the mean energy of the middle 80% of its filled states, over all its element's atoms, and its marks are the means around their 10% and 90% points. Its count includes its share of the bonds, so a formally empty shell has one too.", "Energies are from the valence-band top, and states are counted down to −17 eV. A shell may have gaps between its marks, so its centre is a mean and needn't be a level. Weight in a distant band can pull a mark far out, and the centre too.", "The shares of the highest filled and the lowest empty state are means over any states that are degenerate with them. Those within 0.3 eV can differ, since a flatter band nearby can outweigh that state.", "The empty d shell of Cs isn't projected on, so the other atoms' shares take in part of that weight.", "These states are calculated without spin–orbit coupling, which would split Cs 5p.", "The remaining notes are on the crystal's structure and ground state.", "The gap of a halide in r²SCAN is typically 25 to 35% too narrow, by our tests."], "caution": "Some of these results are doubtful; see the notes after them.", "values": {"filled_shells": {"Cs 5p": {"electrons_per_atom": 6.0, "centre_eV": -6.02, "lower_mark_eV": -6.1, "upper_mark_eV": -5.6}, "Cl 3p": {"electrons_per_atom": 5.8, "centre_eV": -1.17, "lower_mark_eV": -2.3, "upper_mark_eV": -0.4}}, "shares_within_0.3_eV_of_the_valence_band_top_percent": {"Cl 3p": 99, "the rest": 1}, "shares_within_0.3_eV_of_the_conduction_band_bottom_percent": {"Cl 3p": 1, "the rest": 99}, "shares_of_the_highest_filled_state_percent": {"Cl 3p": 99, "the rest": 1}, "shares_of_the_lowest_empty_state_percent": {"the rest": 100}}, "structure": {"cell": {"a": 4.514, "b": 31.326, "c": 5.226}, "sites": [["Cs", "4c", 0, 0.1535, 0.25], ["Li", "4c", 0, 0.033, 0.25], ["Li", "4c", 0, 0.2738, 0.25], ["Li", "4c", 0, 0.4269, 0.25], ["Cl", "4c", 0, 0.3494, 0.25], ["Cl", "4c", 0, 0.5641, 0.25], ["Cl", "4c", 0, 0.7432, 0.25], ["Cl", "4c", 0, 0.9572, 0.25]], "relaxed_in": "r²SCAN", "starting_structure": "a calculated one from the Materials Project"}, "ground_state": {"method": "r²SCAN", "program": "our DFT code", "energy_above_hull_meV_per_atom": 18, "magnetic_order": "none"}, "notes_on_the_results": {"notes": ["The highest energy at which Cs 5p holds most of the states is −5.73 eV, and the next band begins 3.10 eV above that.", "The rest of the states lies in shells that aren't named, such as most elements' outer s, or in no orbital, as between the atoms. At the conduction-band bottom it is so large that the named shells are a poor description. Most metals' empty p shells aren't projected on, so their neighbours' counts and shares take in part of that weight."]}, "run_times": {"this_property": ["Our DFT code, r²SCAN single point with density of states (16 atoms, 180 k-points, 1,859-point k-mesh for the density of states): 51 s on 16 vCPUs (Intel Xeon)."]}}